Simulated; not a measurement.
{"formula": "Y2ZnSi2", "space_group": "P4/mbm", "property": "Bader charges", "method": {"name": "r²SCAN, with Bader's analysis of the density", "program": "our DFT code", "known_error": "In our tests on over 100 crystals, our DFT code's and VASP's mean charges of an element differed by 0.01 e in the median, and by about 0.3 e at most, in perchlorates, where our DFT code's match a calculation with all the electrons."}, "notes": ["A Bader charge is not an oxidation state: in a salt it's usually smaller, and in an alloy it also counts how the atoms share the space.", "Our own script averages the atoms' charges, and gives any maximum of the density on a bond between two like atoms of a non-metal or metalloid to those atoms.", "Electrons between the atoms, as in an electride, count as an atom's unless the density has a maximum there."], "values": {"mean_charges_e": {"Y": 1.55, "Zn": -0.42, "Si": -1.34}, "mean_basin_volumes_Å3": {"Y": 16.1, "Zn": 21.2, "Si": 24.0}}, "structure": {"cell": {"a": 6.891, "c": 4.277}, "sites": [["Y", "4g", 0.1775, 0.6775, 0], ["Zn", "2b", 0, 0, 0.5], ["Si", "4h", 0.3789, 0.8789, 0.5]], "relaxed_in": "r²SCAN", "starting_structure": "a calculated one from the Alexandria database"}, "ground_state": {"method": "r²SCAN", "program": "our DFT code", "energy_above_hull_meV_per_atom": 69, "magnetic_order": "none"}, "run_times": {"this_property": ["Our DFT code, r²SCAN single point with Bader charges (10 atoms, 400 k-points): 22 s on 4 vCPUs (AMD EPYC)."]}}